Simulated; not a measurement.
{"formula": "BaAgInF6", "space_group": "P312", "property": "band gap under pressure", "method": {"name": "r²SCAN, from cells of slightly less and more volume with the shape and atoms relaxed, at 0 K", "program": "dft", "known_error": "In our tests of r²SCAN on nine mostly stiff crystals without moments, the gap's dE/d ln V was on average 1.0 eV from the measured one and its dE/dP 7 meV per GPa, though a soft crystal's error per GPa can be many times that."}, "notes": ["The remaining notes are on the crystal's structure and ground state.", "r²SCAN puts Cu's and Ag's filled d levels too high, so such a compound's gap is typically 1 to 2 eV too narrow, and can close."], "caution": "Some of these results are doubtful; see the notes after them.", "values": {"gap_slope_with_pressure_meV_per_GPa": -22.0, "gap_slope_with_log_volume_eV": 1.05, "least_direct_gap_slope_with_log_volume_eV": 0.87, "hydrostatic_bulk_modulus_GPa": 47.7}, "structure": {"cell": {"a": 5.957, "c": 5.416}, "sites": [["Ag", "1a", 0, 0, 0], ["Ba", "1d", "1/3", "2/3", 0.5], ["In", "1e", "2/3", "1/3", 0], ["F", "6l", 0.3793, 0.0431, 0.7828]], "relaxed_in": "r²SCAN", "starting_structure": "a calculated one from the Alexandria database"}, "ground_state": {"method": "r²SCAN", "program": "dft", "energy_above_hull_meV_per_atom": 64, "band_gap_eV": 2.9, "magnetic_order": "none"}, "notes_on_the_results": {"notes": ["With 2% less and more volume (steps of 0.02 in ln V), and the shape and atoms relaxed, the pressure changes by +0.99 and −0.92 GPa, which is a bulk modulus of 47.7 GPa. Each 1% of volume changes a by 0.11% and c by 0.77%.", "The r²SCAN gap changes by −20 meV when squeezed and by +22 meV when stretched, so dE/d ln V is 1.05 eV and dE/dP is −22.0 meV per GPa.", "The least direct gap changes by −16 meV when squeezed and by +18 meV when stretched, so its dE/d ln V is 0.87 eV and its dE/dP is −18.2 meV per GPa.", "A slope of under 1 eV in the volume is within the method's error, so even its sign is unsure."]}, "run_times": {"this_property": ["r²SCAN relaxation in a fixed cell, 7 runs (9 atoms, 7×7×7 k-mesh): from 8 s (1 step) to 13 s (3 steps) on 16 vCPUs (AMD EPYC), summing to 72 s.", "r²SCAN single point with band energies, 3 runs (9 atoms, bands at 40 k-points): from 13 s to 14 s (both of those: 80 k-points) on 4 vCPUs (AMD EPYC), summing to 40 s.", "Together these used 22 vCPU-minutes."]}}